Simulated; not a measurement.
{"formula": "Tl2CaOsO6", "space_group": "C2/m", "property": "electric field gradients and quadrupole couplings", "method": {"name": "r²SCAN", "program": "dft", "known_error": "These runs use's own PAW data, which differ from the ground state's."}, "notes": ["The gradients are for atoms at rest. Vzz is the tensor's principal value of largest size. A coupling is the size of eQVzz/h, for the isotope's tabulated quadrupole moment Q (Stone, IAEA, INDC(NDS)-0833, 2021). A site's number counts its element's sites in the structure's order.", "Spin–orbit coupling is left out, which can move the gradients at and beside Tl and Os. In our tests it moved some heavy elements' by next to nothing, and Bi's in Bi₂Se₃ by over half.", "We haven't compared a gradient at Tl and Os with measurement, so the known error doesn't cover it."], "caution": "Some of these results are doubtful; see the notes after them.", "structure": {"cell": {"a": 10.207, "b": 5.888, "c": 5.919, "beta": 125.35}, "sites": [["Tl", "4i", 0.25, 0, 0.7488], ["Ca", "2a", 0, 0, 0], ["Os", "2d", 0, 0.5, 0.5], ["O", "4i", 0.2784, 0, 0.2471], ["O", "8j", 0.0161, 0.2772, 0.2955]], "relaxed_in": "r²SCAN", "starting_structure": "a guess, made by putting other elements into another crystal's structure, and relaxing or resizing it with learned potentials"}, "values": {"sites": {"Tl": {"Vzz_1e21_V_per_m2": -1.56, "asymmetry": 0.26}, "Ca": {"Vzz_1e21_V_per_m2": 0.175, "asymmetry": 0.43, "isotope": "43Ca", "quadrupole_coupling_size_MHz": 0.172, "highest_NQR_line_MHz": 0.036}, "Os": {"Vzz_1e21_V_per_m2": -0.21, "asymmetry": 0.97, "Vzz_axis": "at 54° to its shortest bond (to O)", "isotope": "189Os", "quadrupole_coupling_size_MHz": 4.47, "highest_NQR_line_MHz": 2.56}, "O1": {"Vzz_1e21_V_per_m2": 1.48, "asymmetry": 0.03, "isotope": "17O", "quadrupole_coupling_size_MHz": 0.916, "highest_NQR_line_MHz": 0.275}, "O2": {"Vzz_1e21_V_per_m2": 1.52, "asymmetry": 0.12, "isotope": "17O", "quadrupole_coupling_size_MHz": 0.938, "highest_NQR_line_MHz": 0.281}}}, "ground_state": {"method": "r²SCAN", "program": "dft", "energy_above_hull_meV_per_atom": 0, "magnetic_order": "none"}, "notes_on_the_results": {"notes": ["By Löwdin's projections in the DFT code, Os's d orbitals hold 5.38 electrons, and dxy + dx²−y² − (dxz + dyz)/2 − dz² is 0.00, with z along the axis of Vzz. These counts move charge from anions to cations, so they compare only between sites with like neighbours, and to about 0.03 electron. A positive imbalance makes Vzz more positive, but uneven p orbitals, which aren't counted, often outweigh it.", "Where the asymmetry is near 1, Vzz's sign and axis say little.", "The remaining notes are on the crystal's structure and ground state.", "In r²SCAN, a gap as narrow as this crystal's is often half the real one, or less."]}, "run_times": {"this_property": ["r²SCAN single point with electric field gradients (10 atoms, 14×14×14 k-mesh): 26 s on 16 vCPUs (Intel Xeon).", "r²SCAN single point with electric field gradients on a coarser k-mesh as a check (10 atoms, 11×11×11 k-mesh): 2.4 min on 4 vCPUs (Intel Xeon).", "r²SCAN single point (10 atoms, 576 k-points): 16 s on 16 vCPUs (Intel Xeon).", "Together these used 21 vCPU-minutes."]}}